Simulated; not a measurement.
{"formula": "CsAlSiO4", "space_group": "Pna2_1", "property": "piezoelectric response", "method": {"name": "r²SCAN, from the Berry phases and stresses of strained cells, the Born charges and the vibrations at Γ, at 0 K", "program": "dft", "known_error": "In our tests of r²SCAN on three crystals like wurtzite, d₃₃ was 2 to 20% from the measured one, and a soft crystal's coefficients, or those whose electrons' and atoms' parts largely cancel, can be much further off."}, "notes": ["The coefficients are the independent ones of one domain, in Voigt's notation, with x along a and y in the plane of a and b. e is for a held strain, and d for a free crystal. Both change sign in the inverted crystal.", "The remaining notes are on the crystal's structure and ground state.", "The gap in r²SCAN is typically 20 to 30% too narrow, by our tests."], "caution": "Some of these results are doubtful; see the notes after them.", "values": {"largest_longitudinal_e_C_per_m2": 0.22, "largest_longitudinal_d_pC_per_N": null, "largest_shear_d_pC_per_N": null, "size_of_hydrostatic_d_pC_per_N": 0.6, "largest_longitudinal_g_mV_m_per_N": null, "largest_thickness_coupling_k2_percent": 0.6, "largest_shear_thickness_coupling_k2_percent": null, "largest_clamped_film_e31f_C_per_m2": 0.35, "largest_harvesting_figure_GPa": 1.9, "e_C_per_m2": {"e15": -0.14, "e24": -0.08, "e31": 0.03, "e32": -0.36, "e33": -0.07}, "d_pC_per_N": null, "elastic_constants_GPa": {"C11": 50.8, "C12": 44.6, "C13": 39.5, "C22": 101, "C23": 23.4, "C33": 129, "C44": 53.0, "C55": 20.8, "C66": 42.0}}, "structure": {"cell": {"a": 8.936, "b": 9.446, "c": 5.436}, "sites": [["Cs", "4a", -0.0007, 0.2017, 0], ["Al", "4a", 0.1834, 0.4158, 0.4912], ["Si", "4a", 0.1899, 0.5846, 0.991], ["O", "4a", 0.0098, 0.5883, 0.9908], ["O", "4a", 0.2476, 0.2438, 0.4552], ["O", "4a", 0.2517, 0.487, 0.766], ["O", "4a", 0.2519, 0.5192, 0.2484]], "relaxed_in": "r²SCAN", "starting_structure": "a calculated one from the Materials Project"}, "ground_state": {"method": "r²SCAN", "program": "dft", "energy_above_hull_meV_per_atom": 0, "magnetic_order": "none"}, "notes_on_the_results": {"notes": ["Strain coefficients, for a free crystal, as calculated but too unsure to count: d₁₅ = −6.8, d₂₄ = −1.5, d₃₁ = 7.9, d₃₂ = −6.7 and d₃₃ = −1.7 pC/N.", "The longitudinal e is largest in size along (x, y, z) = (0.00, 0.78, 0.62), at −0.22 C/m². Of that, +0.07 comes from the electrons with the atoms held, and −0.29 from the atoms' shifts, to which the vibration at 75 cm⁻¹ (42% Cs and 40% O, by kinetic energy) gives −0.35.", "A plate's most nearly longitudinal thickness vibration has a coupling k² of up to 0.6%, with the plate's normal along (x, y, z) = (0.00, 0.82, 0.58). Along it, the static permittivity with the cell held is 6.9, and the stiffness against stretching is 117 GPa. A shear thickness vibration's k² is too unsure to count as a result, since a small error in the forces would change it by more than a quarter.", "In a film that its substrate holds in the plane, the transverse coefficient e₃₁,f, which is the charge on its faces for a stretch in the plane, is up to 0.35 C/m² in size, with the film's normal along c. With that normal, e₃₁,f is −0.35 C/m² for a stretch along (x, y, z) = (0.00, 1.00, 0.00), against +0.05 for one across that. Of the −0.35, +0.08 comes from the electrons with the atoms held, and −0.43 from the atoms' shifts, to which the vibration at 75 cm⁻¹ (42% Cs and 40% O, by kinetic energy) gives −0.62. The harvesting figure e₃₁,f²/ε is up to 1.9 GPa, with the normal along c, where the film's relative permittivity is 7.1.", "The strain coefficients d are too unsure to count one by one, since together they would change by more than a quarter with C₁₁, C₂₂, … C₆₆ each 1 GPa stiffer and the vibrations stiffer by their likely error. Most of that change comes from the vibrations, the lowest of which is at 45 cm⁻¹. So stiffened, the largest longitudinal d would be 2.4 pC/N, a plate's largest voltage coefficient g would be 40.1 mV m/N and the largest shear coefficient would be 8.9 pC/N. The hydrostatic coefficient, which is the polarisation that an equal pressure on all sides gives, is less sensitive, and is 0.6 pC/N in size. The least principal strain coefficient for a field along the polar axis is too unsure to count as a result, since a small error in the forces would change it by more than a quarter.", "Those oversensitive figures came out as follows: the shear k² 1.6%, the largest longitudinal d 3.5 pC/N, a plate's largest g 56.9 mV m/N, the largest shear coefficient 14.5 pC/N and the least principal strain coefficient −6.7 pC/N."]}, "run_times": {"this_property": ["r²SCAN DFPT Γ-point phonons, permittivity and Born charges with their ground state (28 atoms, 24 k-points, further k-points of its own for the field's response): 80 s on 16 vCPUs (Intel Xeon).", "r²SCAN single point with Berry-phase polarisation (28 atoms, 45 k-points): 55 s on 4 vCPUs (Intel Xeon).", "r²SCAN single point with Berry-phase polarisation, 6 runs (28 atoms, 45 k-points): 11 to 13 s each on 16 vCPUs (Intel Xeon), summing to 73 s.", "Together these used 44 vCPU-minutes."]}}